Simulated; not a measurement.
{"formula": "Ca3PbSe4", "space_group": "Cmmm", "property": "refractive index and optical absorption", "method": {"name": "r²SCAN+rVV10 by independent particles, moved to HSE06's gap, without excitons, local fields, phonons or spin–orbit coupling", "program": "dft", "known_error": "In our tests on 54 crystals with direct gaps over 1.2 eV, it missed the refractive index measured below the gap by 3% on average, while Abbe numbers were about a quarter too high, and absorption near the edge was often only half the measured."}, "notes": ["If p, d or f levels of Pb form a band edge, spin–orbit coupling mixes them, which can shrink the spread between polarisations.", "The onsets share the error of HSE06's gap. In our tests on 56 compounds of Tl, Pb or Bi, HSE06 without spin–orbit coupling missed the measured gap by 0.5 eV on average, and was usually too wide.", "Coordinates of k are in the reciprocal axes of the conventional cell.", "The remaining notes are on the crystal's structure and ground state.", "The gap in r²SCAN+rVV10 is typically 20 to 30% too narrow, by our tests.", "With spin–orbit coupling a gap in r²SCAN+rVV10 is usually too narrow, so it needn't be nearer the real one than the gap without."], "caution": "Some of these results are doubtful; see the notes after them.", "structure": {"cell": {"a": 8.476, "b": 11.966, "c": 4.22}, "sites": [["Ca", "2a", 0, 0, 0], ["Ca", "4f", 0.25, 0.25, 0.5], ["Pb", "2b", 0.5, 0, 0], ["Se", "4h", 0.2408, 0, 0.5], ["Se", "4i", 0, 0.2458, 0]], "relaxed_in": "r²SCAN+rVV10", "starting_structure": "a calculated one from the Alexandria database"}, "values": {"refractive_index_at_long_wavelengths": 2.54, "electronic_permittivity": 6.46, "refractive_index_at_589_nm": 2.73, "refractive_index_at_589_nm_by_polarisation": {"along a": 2.74, "along b": 2.71, "along c": 2.73}, "birefringence_at_long_wavelengths": 0.018, "birefringence_at_589_nm": 0.029, "abbe_number": 11, "onset_of_direct_absorption_at_1_per_μm_eV": 3.11, "onset_above_band_gap_eV": 0.17, "onset_of_direct_absorption_at_10_per_μm_eV": 3.68, "direct_absorption_at_589_nm_per_μm": 0, "efficiency_of_an_ideal_solar_cell_0.5_μm_thick_by_direct_absorption_percent": 3.6}, "ground_state": {"method": "r²SCAN+rVV10", "program": "dft", "energy_above_hull_meV_per_atom": 19, "magnetic_order": "none"}, "notes_on_the_results": {"notes": ["Every transition is moved up by 0.27 eV, which makes the least direct gap 2.97 eV, as in HSE06. The band gap in HSE06 is 2.94 eV, and without phonons nothing is absorbed between the two.", "The transition across r²SCAN+rVV10's least direct gap, at the zone-boundary point k = (0.5, 0.5, 0), is allowed: its Kane energy 2|p|²/m is 1.04 eV, as a mean over polarisations (2.9 along a, 0.26 along b and 0.00 along c).", "Some polarisation reaches 1 per μm at 3.00 eV, and at 3.55 eV all of them do, a spread of 0.55 eV. By axis, it is first reached at 3.00 eV along a, 3.55 eV along b and 3.29 eV along c.", "Up to 10 eV, the mean ε₂, smoothed by 0.1 eV, has a peak of 16 at 5.0 eV.", "Sunlight (AM1.5G) offers 2.2 mA/cm² above the band gap of 2.94 eV, of which a film 500 nm thick on a mirror, with no reflection at its front, absorbs 1.5. With only the radiative loss of a perfect absorber with that gap, a film's efficiency would be 3.6%.", "Spin–orbit coupling, which is left out, narrows the least direct gap by 0.39 eV, and may move the onsets by as much. The Abbe number would be lower, with the edge so near to blue light. A solar cell's efficiency could be far from this one."]}, "run_times": {"this_property": ["HSE06 single point with band energies (8 atoms, 54 k-points, bands at 5 k-points): 18 s on 16 vCPUs (Intel Xeon).", "r²SCAN+rVV10 single point with independent-particle optics (8 atoms, 80 k-points, 20-point k-mesh for the optics, 108 bands, k·p interpolation between the k-points): 50 s on 4 vCPUs (Intel Xeon).", "r²SCAN+rVV10 single point with independent-particle optics (8 atoms, 80 k-points, 1 k-point for the optics, 33 empty bands): 22 s on 4 vCPUs (Intel Xeon).", "Together these used 9.6 vCPU-minutes."]}}